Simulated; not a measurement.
{"formula": "Fr3CrF6", "space_group": "Fm-3m", "property": "magnetic ordering temperature, exchange couplings and magnons", "method": {"name": "r²SCAN+U (U = 1 eV on Cr) fit to collinear orders' energies, with a classical Monte Carlo", "program": "The DFT code and UppASD 6.0.2", "known_error": "On oxides and fluorides with a U it was mostly too low, and came within a quarter of the measured ordering temperature for 7 of 9 in our first test but only 1 of 11 in a second, where it gave 0.1 to 2 times the measured one, and it was far too high for a ferromagnetic iodide."}, "notes": ["These values belong to the calculated collinear order, which may well not be the real one, and another order would have others.", "The couplings are from the energies of collinear orders, with the relaxed crystal held. 8 runs were made, in cells of up to 40 atoms. The k-meshes have 12 to 36 points.", "The Curie–Weiss temperature is much rougher than an ordering temperature, and can have the wrong sign where couplings compete.", "With the same couplings, quantum spins S would have mean-field and Curie–Weiss temperatures (S + 1)/S times as large as these classical ones.", "With a U the couplings and magnons may still be too strong. Classical spins order too low, which can hide that in the temperature.", "The values leave out spin–orbit coupling.", "The remaining notes are on the crystal's structure and ground state.", "Nearly all the compounds of Fr from which the hull is built are copies of like elements' compounds, so a missing competing phase is likelier than usual.", "In our tests on five chlorides and bromides, the gap in r²SCAN with a U was up to 1.5 eV too narrow. We have tested no fluoride, whose gap may be several eV too narrow.", "r²SCAN+U can choose the wrong magnetic order, or give one to a crystal that really has none."], "caution": "Some of these results are doubtful; see the notes after them.", "values": {"curie_temperature_K": null}, "structure": {"cell": {"a": 9.582}, "sites": [["Fr", "4a", 0, 0, 0], ["Fr", "8c", 0.25, 0.25, 0.25], ["Cr", "4b", 0.5, 0.5, 0.5], ["F", "24e", 0.2996, 0, 0]], "relaxed_in": "r²SCAN+U (U = 1 eV on Cr)", "starting_structure": "a guess, made by putting other elements into another crystal's structure, with its cell estimated from like compounds, by learned potentials and a fit to DFT's volumes"}, "ground_state": {"method": "r²SCAN+U", "program": "dft", "energy_above_hull_meV_per_atom": 0, "magnetic_order": "ferromagnetic", "kind_of_order_is_decided_in_this_method": false}, "notes_on_the_results": {"notes": ["The fit is too poor for any of the figures below to be given as a value. Such a misfit comes from couplings of more than two spins, from orbitals that are filled differently in different orders, or from longer couplings than could be fitted.", "They are fitted to E = −Σ J e·e over pairs of unit vectors, so a positive J favours parallel spins. There is 1 coupling, out to 6.8 Å, which takes in those of longer bonds. The fit misses the energies by 0.02 meV per spin, where those energies span 0.10 meV per spin. The spins are Cr 3.0 μB, by the orders' net moments.", "The chief couplings in meV, each with the first atom's number of such neighbours: Cr–Cr −0.01 (12 at 6.78 Å).", "All of one atom's couplings add up to: Cr −0.15 meV.", "Cooled in UppASD, the model ends in a spiral or canted state, 0.10 meV per spin below this order. In that state the Cr–Cr pairs at 6.78 Å that are parallel in this order have a mean cosine of −0.33.", "In a classical Monte Carlo (UppASD) the cooled state orders at 0.07 K, against 0.19 K in mean field. That state isn't the collinear order that was calculated. In one direction its order has next to no stiffness, since its layers or chains are hardly coupled or since couplings cancel, and a lone layer or chain of such spins never quite orders. So the Monte Carlo's figure is only an estimate: the temperature at which the order spreads across the finite sample that was simulated, or across one of its layers. Whether and where the real crystal orders would depend on its anisotropy and on quantum fluctuations, which are left out. The Curie–Weiss temperature is −0.57 K for these classical spins.", "The remaining notes are on the crystal's structure and ground state.", "The magnetic order is undecided, since the lowest states are too close to rank with confidence.", "The gap depends on the order: in r²SCAN+U and on the same k-points, another state, with opposed spins and no net moment, has a gap that is 0.12 eV wider."]}, "run_times": {"this_property": ["r²SCAN+U single point, 4 runs (20 atoms, spin-polarised): from 45 s (25 k-points) to 77 s (36 k-points) on 4 vCPUs (Intel Xeon), summing to 3.9 min.", "r²SCAN+U single point, 4 runs (40 atoms, spin-polarised): from 52 s to 89 s (both of those: 16 k-points) on 16 vCPUs (Intel Xeon), summing to 4.8 min.", "UppASD, classical Heisenberg Monte Carlo temperature scan with the model's ground state (1 spin and 6 couplings per cell, supercells of some thousands of spins): 46 s on 16 vCPUs (AMD EPYC).", "Together these used 1.7 vCPU-hours."]}}